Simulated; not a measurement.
{"title": "Dissociative adsorption, on bare Cu(111): AlMe₂(OiPr) monomer dissociates at its bond to Me", "sort": "dissociative adsorption", "process": "Steps of this sort occur in chemical vapour and atomic layer deposition. These molecules and this surface are one of many combinations that were calculated for comparison, and need not be a working process.", "equation": "AlMe₂(OiPr) → AlMe(OiPr)* + Me*", "notation": "A star marks what is bound to the surface. Me is methyl and OiPr is isopropoxo. AlMe₂(OiPr) arrives as a monomer. Such compounds can form dimers or chains, and the energies leave out what it takes to part those.", "surface": "bare Cu(111)", "molecules": ["AlMe₂(OiPr), isopropoxodimethylaluminium (DMAI)"], "series": [{"series": "on several surfaces: AlMe₂(OiPr) monomer dissociates at its bond to Me", "what_changes": "the surface", "here": "bare Cu(111)"}, {"series": "on bare Cu(111): a precursor of Al dissociates at its bond to Me", "what_changes": "the rest of the precursor", "here": "AlMe₂(OiPr) monomer"}], "method": {"slab": "The slab was cut from the bulk crystal, with 4 atomic layers. The lowest 2 are held at the bulk's places. The cell has r²SCAN+rVV10's own lattice constants. For this record DFT relaxed all but the 32 held atoms of the slab's 64 (Cu₆₄), in a periodic cell of 10.07 by 10.07 Å at 120° (0.88 nm²) that is 25 Å high.", "dft": "Plane-wave PAW DFT in our DFT code, with a cutoff of 540 eV (around which the plane waves fade out), a 4×4 mesh of k-points shifted from Γ by 0.5 and 0.5 of a step, Gaussian smearing of 0.2 eV and a dipole correction. Each gas is one molecule in a box, at the same cutoff. Structures were converged on r²SCAN+rVV10's own forces, to 0.03 eV/Å unless a doubt says otherwise, by our optimiser, in which a learned potential only chooses the next point. Each energy is then a single point with a search for lower electronic states, magnetic ones included. The values in rev-vdW-DF2 and RPBE are such single points on r²SCAN+rVV10's structures, and not those methods' own minima or saddles. RPBE has no dispersion term, so can put a state that dispersion binds, as it does a large adsorbed molecule, far too high.", "search": "Paths were searched with the potential PET-MAD (PET-MAD-S 1.6, learned from r²SCAN without spin), with D3(BJ) added. From 4 choices of reacting atoms it relaxed 224 poses with the bonds half made, tried to climb from 32 of them to saddles, and drove the bonds from 20 other starts, and found 32 paths, repeats included. The choices were of these sorts: over one Cu atom; with the molecule's Al brought to a Cu atom bonded to nine Cu, and its C to a Cu atom bonded to nine Cu. A second learned potential made 166 further searches for saddles and relaxed 200 poses of the adsorbed gas. 7 of the lowest paths were then tried in DFT. The record gives one that runs downhill from the gas if there is one, and otherwise the lowest, preferring those without side reactions. Each saddle has a negative curvature in DFT, and was followed down on both sides. A lower path, or another reaction altogether, may exist. Any barrier between the gas and the path's start wasn't searched for in DFT.", "zero_point_terms": "They are harmonic, from the vibrations of 11 atoms at and around the reacting bonds, with all the others held. Each is for r²SCAN+rVV10's own states, and needn't suit a method whose value is between others. None is given for a value whose free molecule isn't wholly among those atoms.", "warnings": "The optimiser's points go through the program's interface for dynamics, which can warn of a trajectory's energy whenever the search jumps to an unrelated structure. A real change of electronic state at a given structure shows against its single point, and is then listed as a doubt."}, "known_errors": ["This sort of step missed our check against measurements. Against 10 barriers from the gas to the dissociation of H₂, CH₄ and NH₃ on elemental metals, derived from experiments, r²SCAN+rVV10 was off by 0.34 eV on average (55% of their mean size), and too low in 9. Of 24 differences over 0.3 eV between those cases, r²SCAN+rVV10 had the right sign in 24, and was off by 0.26 eV (35%) on average. Most of the references are for a rigid face, where ours relaxes. That of H₂ on Ru is on the way in from the gas, where ours is a later saddle. No precursor was checked.", "In 97 random steps of this kind, searched with one potential, a second search with twice the tries found a path more than 0.1 eV lower, or one with no barrier, in 16, where barriers averaged 0.9 eV. Three slower ones hadn't ended, and neither search can find a mechanism that wasn't among its routes.", "On our structures, mostly of non-metals, VASP's single points repeated 133 of r²SCAN+rVV10's barriers to 0.008 eV on average (1% of their mean size), and 159 reaction energies to 0.012 eV (1%). A finer k-mesh moved such values by under 0.01 eV on average (under 1%), and by 0.17 eV at most.", "Energies are electronic ones, extrapolated to no smearing, with no zero-point, thermal or entropy terms and no spin–orbit coupling. They hold for this slab and coverage, and the slab's size wasn't varied for this case."], "reacting_bonds": {"site_and_mechanism": "over one Cu atom", "bonds_to_break": ["Al65–C66"], "pairs_that_the_search_drew_together": ["Al65–Cu60", "C66–Cu60"]}, "outcome": "One saddle was found on the path.", "values": [{"quantity": "barrier", "definition": "The energy of the saddle less that of the path's start.", "eV": {"r²SCAN+rVV10": 0.32, "rev-vdW-DF2": 0.4, "RPBE": 0.48}, "agreement": "The slab's 2 methods with dispersion span 0.08 eV, or 25% of r²SCAN+rVV10's value.", "zero_point_term_to_add_eV": {"r²SCAN+rVV10": -0.02}}, {"quantity": "saddle's energy from the gas", "definition": "The energy of the saddle less that of the reactants apart. It's negative where the saddle lies below the gas's level.", "eV": {"r²SCAN+rVV10": -1.24, "rev-vdW-DF2": -0.74, "RPBE": 0.83}, "agreement": "The slab's 2 methods with dispersion agree on the sign, and span 0.50 eV, or 40% of r²SCAN+rVV10's value. RPBE, without dispersion, has the opposite sign to r²SCAN+rVV10."}, {"quantity": "reverse barrier", "definition": "The energy of the saddle less that of the path's end.", "eV": {"r²SCAN+rVV10": 0.24, "rev-vdW-DF2": 0.22, "RPBE": 0.23}, "agreement": "The slab's 2 methods with dispersion span 0.02 eV, or 8% of r²SCAN+rVV10's value.", "zero_point_term_to_add_eV": {"r²SCAN+rVV10": -0.01}}, {"quantity": "largest rise", "definition": "Each method's own largest rise from one state to a later one, between the reactants and the products, among the states that it calculated. In r²SCAN+rVV10 it's from the path's start to the saddle.", "eV": {"r²SCAN+rVV10": 0.32, "rev-vdW-DF2": 0.4, "RPBE": 0.83}, "agreement": "The slab's 2 methods with dispersion span 0.08 eV, or 25% of r²SCAN+rVV10's value.", "zero_point_term_to_add_eV": {"r²SCAN+rVV10": -0.02}}, {"quantity": "adsorption energy", "definition": "The energy of the path's start less that of the reactants apart. It's negative where the gas binds, before it reacts. Only places near the reacting sites were searched.", "eV": {"r²SCAN+rVV10": -1.56, "rev-vdW-DF2": -1.14, "RPBE": 0.36}, "agreement": "The slab's 2 methods with dispersion agree on the sign, and span 0.42 eV, or 27% of r²SCAN+rVV10's value. RPBE, without dispersion, has the opposite sign to r²SCAN+rVV10."}, {"quantity": "reaction energy", "definition": "The energy of the path's end less that of the reactants apart. It's negative where the step releases energy. The product is the minimum in which this path ends, and may not be the lowest.", "eV": {"r²SCAN+rVV10": -1.48, "rev-vdW-DF2": -0.96, "RPBE": 0.6}, "agreement": "The slab's 2 methods with dispersion agree on the sign, and span 0.52 eV, or 35% of r²SCAN+rVV10's value. RPBE, without dispersion, has the opposite sign to r²SCAN+rVV10."}], "rate_constants": {"about": "log₁₀ of rates in s⁻¹ over one saddle at one site, by harmonic transition-state theory. Each takes its method's energies, and r²SCAN+rVV10's quantum vibrations of the atoms that the zero-point terms cover, with those under 50 cm⁻¹ raised to that. The spread is that of the methods with dispersion. It isn't the whole error, since tunnelling, other paths, anharmonic motion and the other atoms' entropy are left out. None is given where a barrier is too low for the theory, or from a molecule that the method binds by under 3kT. They haven't been checked against measurements, and aren't rates of growth or etching.", "tables": [{"of": "From the path's start over the saddle. The molecule can desorb instead, so this doesn't rank gases by how readily they react.", "rates": [{"celsius": 100, "log10_per_second": {"r²SCAN+rVV10": 8.4, "rev-vdW-DF2": 7.4, "RPBE": null}, "spread_in_decades": 1.0}, {"celsius": 200, "log10_per_second": {"r²SCAN+rVV10": 9.3, "rev-vdW-DF2": 8.5, "RPBE": null}, "spread_in_decades": 0.8}, {"celsius": 300, "log10_per_second": {"r²SCAN+rVV10": 9.9, "rev-vdW-DF2": 9.2, "RPBE": null}, "spread_in_decades": 0.7}, {"celsius": 400, "log10_per_second": {"r²SCAN+rVV10": 10.3, "rev-vdW-DF2": 9.7, "RPBE": null}, "spread_in_decades": 0.6}]}, {"of": "Backwards from the path's end over the saddle.", "rates": [{"celsius": 100, "log10_per_second": {"r²SCAN+rVV10": 9.5, "rev-vdW-DF2": 9.8, "RPBE": 9.6}, "spread_in_decades": 0.3}, {"celsius": 200, "log10_per_second": {"r²SCAN+rVV10": 10.2, "rev-vdW-DF2": 10.4, "RPBE": 10.3}, "spread_in_decades": 0.2}, {"celsius": 300, "log10_per_second": {"r²SCAN+rVV10": 10.6, "rev-vdW-DF2": 10.9, "RPBE": 10.7}, "spread_in_decades": 0.3}, {"celsius": 400, "log10_per_second": {"r²SCAN+rVV10": 10.9, "rev-vdW-DF2": 11.1, "RPBE": 11.0}, "spread_in_decades": 0.2}]}]}, "notes": ["A separate search over sites and conformers found no product of this equation alone that lies more than 0.05 eV below this path's."], "states": {"about": "All of these are r²SCAN+rVV10's, unless a key names another method. An atom's number is its place in the cell, and a bonded neighbour is any atom within about 1.3 times the sum of the covalent radii, which at a saddle can be a mere contact. Energies count from the surface before the step, with any arriving gas far away. An imaginary wavenumber is from DFT's curvature along a direction that the optimiser's model gave, so its size is a lower limit. Where a molecule has no bound empty level, its LUMO is a state of its box. A d band's centre is taken from 10 eV below the Fermi level to 5 eV above. The dipole is the whole cell's, and is positive where its positive end is on top.", "in_order": [{"state": "the surface before the step", "is": "a minimum", "bonded_neighbours_Å": {"Cu60": "9 Cu at 2.50 to 2.52"}, "bader_charges_e": {"Cu60": -0.03}, "work_function_eV": 4.93, "d_band_centres_from_the_fermi_level_eV": {"Cu60": -2.64}, "dipole_e_Å": 0.0}, {"state": "the arriving gas", "is": "a molecule of AlC₅H₁₃O", "lengths_Å": {"Al65–C66": 1.94}, "bonded_neighbours_Å": {"Al65": "O77 1.70, C66 1.94, C70 1.95", "C66": "H68 1.09, H69 1.09, H67 1.09, Al65 1.94"}, "bader_charges_e": {"Al65": 2.4, "C66": -0.76}, "homo_lumo_gap_eV": {"r²SCAN+rVV10": 5.97}}, {"state": "the path's start", "is": "a minimum", "energy_eV": -1.56, "lengths_Å": {"Al65–C66": 1.98, "Al65–Cu60": 2.66, "C66–Cu60": 3.17}, "bonded_neighbours_Å": {"Cu60": "9 Cu at 2.49 to 2.57, Al65 2.66", "Al65": "O77 1.80, C70 1.98, C66 1.98, Cu57 2.66, Cu60 2.66, Cu61 2.94", "C66": "H68 1.09, H69 1.09, H67 1.10, Al65 1.98"}, "bader_charges_e": {"Cu60": -0.18, "Al65": 2.33, "C66": -0.71, "sum over the atoms from the gas": 0.03}, "work_function_eV": 4.27, "dipole_e_Å": 0.33, "other_bonds_since_the_reactants": "Cu57–Al65, Cu61–Al65 and Cu61–O77 formed"}, {"state": "the saddle", "is": "a saddle", "energy_eV": -1.24, "lengths_Å": {"Al65–C66": 3.08, "Al65–Cu60": 2.62, "C66–Cu60": 2.15}, "imaginary_wavenumber_per_cm": 36, "bonded_neighbours_Å": {"Cu60": "C66 2.15, 9 Cu at 2.47 to 2.62, Al65 2.62", "Al65": "O77 1.76, C70 1.95, Cu57 2.33, Cu60 2.62, Cu61 2.83", "C66": "H69 1.10, H67 1.10, H68 1.11, Cu60 2.15, Cu59 2.20"}, "bader_charges_e": {"Cu60": 0.0, "Al65": 2.19, "C66": -0.39, "sum over the atoms from the gas": 0.24}, "work_function_eV": 3.88, "dipole_e_Å": 0.52, "other_bonds_since_the_reactants": "Cu57–Al65, Cu59–C66, Cu61–Al65 and Cu61–O77 formed"}, {"state": "the path's end", "is": "a minimum", "energy_eV": -1.48, "lengths_Å": {"Al65–C66": 4.73, "Al65–Cu60": 3.86, "C66–Cu60": 2.2}, "bonded_neighbours_Å": {"Cu60": "C66 2.20, 9 Cu at 2.47 to 2.58", "Al65": "O77 1.77, C70 1.95, Cu57 2.43, Cu62 2.46, Cu61 2.88, Cu58 2.92", "C66": "H69 1.10, H67 1.10, H68 1.10, Cu60 2.20, Cu55 2.21, Cu59 2.21"}, "bader_charges_e": {"Cu60": 0.14, "Al65": 2.13, "C66": -0.42, "sum over the atoms from the gas": 0.2}, "work_function_eV": 3.94, "dipole_e_Å": 0.49, "other_bonds_since_the_reactants": "Cu55–C66, Cu57–Al65, Cu58–Al65, Cu59–C66, Cu61–Al65, Cu61–O77 and Cu62–Al65 formed"}]}, "structures": {"about": "Positions in Å of the reacting groups and the atoms that hold them, with the vacuum along +z. The slab is periodic in its plane, so two bonded atoms may be printed a cell apart. The minima and saddles are r²SCAN+rVV10's.", "the path's start": "Cu55 5.02 1.45 12.13; Cu57 5.00 5.80 12.12; Cu58 3.77 8.00 12.12; Cu59 7.55 1.45 12.12; Cu60 6.26 3.63 12.13; Cu61 7.56 5.83 12.30; Cu62 6.27 8.02 12.12; Al65 5.83 4.85 14.46; C66 6.16 3.06 15.24; H67 6.38 3.21 16.31; H68 7.00 2.51 14.81; H69 5.28 2.41 15.19; C70 4.39 5.93 15.27; H71 3.41 5.46 15.16; H72 4.32 6.95 14.89; H73 4.60 6.00 16.35; C74 8.34 7.71 15.37; C75 8.18 6.21 15.40; C76 9.51 5.48 15.38; O77 7.36 5.78 14.31; H78 8.90 8.07 16.24; H79 7.37 8.21 15.33; H80 8.91 8.01 14.47; H81 7.64 5.94 16.32; H82 9.36 4.39 15.36; H83 10.08 5.76 14.49; H84 10.11 5.73 16.25", "the saddle": "Cu55 5.00 1.45 12.14; Cu57 4.98 5.81 12.04; Cu58 3.77 8.00 12.13; Cu59 7.54 1.48 12.19; Cu60 6.26 3.59 12.28; Cu61 7.57 5.84 12.27; Cu62 6.26 8.01 12.13; Al65 5.60 5.23 14.21; C66 6.61 2.33 13.99; H67 7.02 3.13 14.61; H68 7.32 1.50 14.17; H69 5.66 2.00 14.43; C70 4.64 4.83 15.86; H71 3.82 4.13 15.66; H72 4.20 5.74 16.28; H73 5.28 4.39 16.63; C74 8.37 7.61 15.51; C75 8.07 6.12 15.52; C76 9.33 5.28 15.51; O77 7.26 5.79 14.39; H78 8.95 7.89 16.40; H79 7.45 8.20 15.49; H80 8.96 7.86 14.63; H81 7.48 5.88 16.42; H82 9.10 4.21 15.50; H83 9.92 5.51 14.62; H84 9.94 5.49 16.39", "the path's end": "Cu55 5.04 1.46 12.20; Cu57 4.98 5.81 12.08; Cu58 3.80 7.98 12.18; Cu59 7.54 1.46 12.20; Cu60 6.26 3.61 12.19; Cu61 7.55 5.82 12.29; Cu62 6.27 8.03 12.09; Al65 5.63 6.87 14.17; C66 6.29 2.20 13.87; H67 6.29 3.22 14.29; H68 7.17 1.69 14.29; H69 5.41 1.69 14.31; C70 4.80 7.45 15.84; H71 3.85 7.95 15.65; H72 5.45 8.15 16.37; H73 4.61 6.60 16.50; C74 8.85 7.23 15.55; C75 8.00 5.97 15.54; C76 8.85 4.71 15.53; O77 7.14 5.96 14.40; H78 9.47 7.27 16.45; H79 8.22 8.12 15.52; H80 9.51 7.25 14.68; H81 7.36 5.96 16.43; H82 8.23 3.81 15.52; H83 9.49 4.70 14.64; H84 9.50 4.68 16.41"}, "run_times": ["search for the step's paths with the learned potential PET-MAD and D3(BJ) (84 atoms): 2,589 s on 16 vCPUs (Intel Xeon).", "first guesses at the step's saddles with the learned potential PET-MAD and D3(BJ) (84 atoms): 234 s on 16 vCPUs (Intel Xeon).", "searches for saddles and their ends with a learned potential, and not DFT, 3 runs (84 atoms): 27 to 201 s each on one shared H100.", "turning groups about their bonds, with no energies: 2 s on 4 vCPUs (Intel Xeon).", "relaxations with a learned potential, and not DFT, 2 runs (84 atoms): 34 to 58 s each on one shared H100.", "checks of the proposed structures with the learned potential PET-MAD and D3(BJ), 2 runs (84 atoms): 18 to 168 s each on 8 vCPUs (AMD EPYC, Intel Xeon).", "r²SCAN+rVV10 relaxation in our DFT code, with the learned potential PET-MAD choosing the steps, 9 runs (64 to 84 atoms): 107 to 3,319 s each on 16 vCPUs (AMD EPYC, Intel Xeon).", "r²SCAN+rVV10 single point in our DFT code, with a search for lower electronic states, 12 runs (64 to 84 atoms): 808 to 2,065 s each on 16 vCPUs (AMD EPYC, Intel Xeon).", "r²SCAN+rVV10 relaxation of a molecule in our DFT code, with the learned potential PET-MAD choosing the steps (20 atoms): 46 s on 8 vCPUs (AMD EPYC).", "r²SCAN+rVV10 single point of a molecule in our DFT code, with a search for lower electronic states (20 atoms): 35 s on 8 vCPUs (AMD EPYC).", "r²SCAN+rVV10 search for saddles and their ends in our DFT code, with the learned potential PET-MAD choosing the steps (84 atoms): 6,579 s on 16 vCPUs (AMD EPYC).", "search for the lowest product with the learned potential PET-MAD and D3(BJ) (84 atoms): 599 s on 16 vCPUs (AMD EPYC).", "rev-vdW-DF2 single point of a molecule in our DFT code, with a search for lower electronic states (20 atoms): 29 s on 8 vCPUs (AMD EPYC).", "RPBE single point of a molecule in our DFT code, with a search for lower electronic states (20 atoms): 18 s on 8 vCPUs (AMD EPYC).", "rev-vdW-DF2 single point in our DFT code, with a search for lower electronic states (64 atoms): 378 s on 16 vCPUs (AMD EPYC).", "RPBE single point in our DFT code, with a search for lower electronic states (64 atoms): 287 s on 16 vCPUs (AMD EPYC).", "rev-vdW-DF2 single points on 3 structures in our DFT code, with a search for lower electronic states (84 atoms): 1,515 s on 16 vCPUs (AMD EPYC).", "RPBE single points on 3 structures in our DFT code, with a search for lower electronic states (84 atoms): 1,349 s on 16 vCPUs (AMD EPYC).", "r²SCAN+rVV10 force constants by finite differences in our DFT code, 4 runs (64 to 84 atoms): 255 to 5,518 s each on 16 vCPUs (AMD EPYC, AMD EPYC 9755, Intel Xeon).", "r²SCAN+rVV10 force constants by finite differences in our DFT code (20 atoms): 292 s on 8 vCPUs (AMD EPYC)."]}